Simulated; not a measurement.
{"formula": "LiCoSe2", "space_group": "P-3m1", "property": "spin–orbit splittings at the band edges", "method": {"name": "r²SCAN with spin–orbit coupling", "program": "dft", "known_error": "In our tests on 11 semiconductors with no atom heavier than tellurium, r²SCAN's split-off energies were typically 5% under the measured ones (in Carrier and Wei, arXiv:cond-mat/0403409), while its gaps are usually too narrow, and its spin splittings have had only one test against measurement (Sakano et al., arXiv:1205.3005)."}, "notes": ["The bands, and so the gap, were made self-consistent with spin–orbit coupling, with no atom moved.", "The crystal has an inversion, which with time reversal keeps every level twofold, so no band's spins are split.", "Coordinates of k are in the reciprocal axes of the conventional cell."], "structure": {"cell": {"a": 3.578, "c": 5.986}, "sites": [["Li", "1a", 0, 0, 0], ["Co", "1b", 0, 0, 0.5], ["Se", "2d", "1/3", "2/3", 0.2932]], "relaxed_in": "r²SCAN", "starting_structure": "a calculated one, made by putting other elements into a structure from the Materials Project or the Crystallography Open Database and relaxing it with the learned potential PET-OMat"}, "values": {"r²SCAN_gap_without_the_coupling_eV": 0.56, "r²SCAN_gap_with_the_coupling_eV": 0.53, "valence_top_at": "near k = (0.1, 0.07, 0.01)", "conduction_bottom_at": "near k = (0.28, 0.28, 0)", "valence_spin_splitting_meV": 0, "valence_spin_splitting_coefficient_α_eV_Å": 0, "conduction_spin_splitting_meV": 0, "conduction_spin_splitting_coefficient_α_eV_Å": 0}, "ground_state": {"method": "r²SCAN", "program": "dft", "energy_above_hull_meV_per_atom": 17, "magnetic_order": "none"}, "notes_on_the_results": {"notes": ["Without the coupling, neither edge is a threefold level that lies clear of the other bands, so no split-off energy is given.", "The remaining notes are on the crystal's structure and ground state.", "At its size, the gap in r²SCAN is typically 20 to 40% too narrow, by our tests, and can be under half the real one."]}, "run_times": {"this_property": ["r²SCAN+SOC single point with band energies (4 atoms, 288 k-points, with a search for the band edges over many further k-points): 23 s on 4 vCPUs (Intel Xeon)."]}}